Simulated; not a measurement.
{"formula": "Ag3Sn", "space_group": "Pmmn", "property": "vacancy", "of": {"defect": "Sn vacancy", "ends_as": "Ag on Sn's site, 4.2 Å from a vacancy of Ag", "charge": 0}, "method": {"name": "r²SCAN supercell, relaxed in a fixed cell", "program": "dft", "known_error": "In 25 pure metals the vacancy's energy was 0.3 eV from the measured one on average and up to 1.1 eV off; no alloy or metallic compound was checked, and of magnetic compounds only two oxides, whose O vacancies were 0.3 and 0.9 eV too high."}, "notes": ["Those differ slightly, which adds to the error of any difference between the runs, and can by itself fail a check.", "It is in a supercell of 48 atoms that repeats every 9.3 Å.", "The values leave out spin–orbit coupling.", "The remaining notes are on the crystal's structure and ground state.", "r²SCAN puts grey tin, the reference for Sn, about 0.1 eV per atom too far below white tin, the metal (against the real difference in Mehl et al., arXiv:2010.07168). So a metal's formation energy can be about 0.1 eV too high for each Sn atom, as our fit to measured intermetallics also finds, with a wide scatter. That changes its energy above the hull only where elemental Sn is a competing phase."], "caution": "Some of these results are doubtful; see the notes after them.", "values": {"formation_energy_with_its_atom_put_in_its_element_eV": 0.46, "the_same_with_no_atom_moved_eV": 1.1, "element_as": "grey Sn (space group Fd-3m)", "change_of_net_moment_muB": 0.0}, "structure": {"origin_choice": 2, "cell": {"a": 4.802, "b": 6.005, "c": 5.22}, "sites": [["Ag", "2a", 0.25, 0.25, 0.1736], ["Ag", "4e", 0.25, 0.0004, 0.6623], ["Sn", "2b", 0.25, 0.75, 0.1676]], "relaxed_in": "r²SCAN", "starting_structure": "a measured one from the Crystallography Open Database"}, "ground_state": {"method": "r²SCAN", "program": "dft", "energy_above_hull_meV_per_atom": 19, "magnetic_order": "none"}, "notes_on_the_results": {"notes": ["The energy with no atom moved is rough, since it adds the gain by relaxing as found on the relaxation's coarser k-points.", "Relaxing moves the nearest atoms: 12 Ag by 0.04 Å inwards on average. One Ag atom moves into the empty site and leaves its own, so the defect is an antisite, 4.2 Å from a vacancy of Ag. The distances that shorten by 0.4 Å or more, to under 3.6 Å, are 2 Ag–Ag from 5.64 to 2.94 Å, 3 Ag–Ag from 5.16 to 2.94 Å, 1 Ag–Ag from 7.09 to 2.96 Å and 2 Ag–Ag from 6.70 to 2.99 Å.", "The final run's finer k-points raised the vacancy's energy by 0.21 eV, which is included. A learned potential (PET-OMat) gave DFT its first guess, and found no other low minimum by pushing the atoms around this vacancy. The potential also relaxed nearby atoms of other elements into the empty site. Only its lowest result was a further starting structure for DFT, with one Ag moved in from 4.2 Å away, though the nearest Ag lies at 3.0 Å. That led to the lowest form. A form with the site still empty could persist behind a barrier, which wasn't calculated. Such a search can miss a still lower form. Also relaxed: the same site from its first guess, 0.48 eV higher (its largest move is Ag's 0.10 Å).", "The crystal lies above a mixture that has elemental Sn, so Sn's chemical potential in it may be above the element's, which would raise the energy by as much."]}, "run_times": {"this_property": ["The learned potential PET-OMat, relaxations of a supercell with a vacancy (47 atoms, 1 defect position): 47 s on 16 vCPUs (AMD EPYC).", "r²SCAN relaxation in a fixed cell (47 atoms, 18 k-points, 3 steps): 2.1 min on 16 vCPUs (AMD EPYC).", "r²SCAN single point, 5 runs: from 28 s (8 atoms, 1,134 k-points) to 5.6 min (47 atoms, 189 k-points) on 16 vCPUs, summing to 12 min.", "r²SCAN single point (8 atoms, 108 k-points): 9 s on 4 vCPUs (AMD EPYC).", "r²SCAN relaxation in a fixed cell, 2 runs (18 k-points, 4 steps): 53 s (48 atoms) and 3.4 min (47 atoms) on 16 vCPUs (Intel Xeon).", "r²SCAN single point, 2 runs (47 atoms, 18 k-points, spin-polarised): 5.0 to 7.3 min each on 4 vCPUs (Intel Xeon).", "r²SCAN single point (47 atoms, 189 k-points): 7.0 min on 16 vCPUs (Intel Xeon).", "Together these used 7.8 vCPU-hours.", "Its runs, timed or not, include those on the perfect crystal, but not any shared ones behind its element's energy.", "Besides those, the learned potential PET-OMat, relaxations with an atom of another element moved into the empty site: 5 min on 16 vCPUs (AMD EPYC), for 64 vacancies at once."]}}